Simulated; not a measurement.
{"formula": "TiOCl", "space_group": "Pmmn", "property": "relaxed structure and ground state", "method": {"name": "r²SCAN+U+rVV10 (U = 1.4 eV on Ti)", "program": "dft", "in_general": "The crystal is relaxed with density functional theory in a plane-wave PAW code, using r²SCAN+U+rVV10, with spin. That is r²SCAN, a meta-GGA functional, with the nonlocal rVV10 term for dispersion forces and Dudarev's U of 1.4 eV on Ti, 1 eV on V, 1 eV on Cr, 1.7 eV on Mn, 2.5 eV on Fe, 2.3 eV on Co, 2.4 eV on Ni, 2.7 eV on Mo and 3 eV on W. DFT starts from a learned potential's guess (PET-MAD or PET-OMat) where that lies near the starting structure, and from the starting structure too where the guess goes far. A few collinear magnetic orders are tried wherever a moment survives, and the relaxation keeps the starting symmetry unless such an order, or an order of the orbitals, lowers it. All this is at 0 K, for perfectly ordered crystals, without zero-point energy or spin–orbit coupling. Each U acts on the metal's d orbitals, made orthogonal to its neighbours' orbitals. Shinagawa et al. fitted the values to oxides' enthalpies and cathodes' voltages (2026, arXiv:2611.35542), and we refitted V's and Fe's to measured enthalpies, since theirs act on other orbitals and are too strong on these. With a U the d electrons can settle in several states. So where a magnetic ion's electrons have a choice of orbitals, or a magnet has little or no gap, the DFT code searches for the lowest state within the cell. Where its orbitals have less symmetry than the crystal, the atoms are free to follow. Bonding puts some charge into orbitals that are formally empty, most often under 0.4 of an electron for each orbital and spin, but up to about 0.75 in those that point at the anions around trivalent or tetravalent Mn or Ni. So a d shell's printed occupations add up to more than its ion's count, by about 0.3 for a divalent ion in an oxide, 1 for a trivalent one, 2 for a tetravalent one, and 2 to 4.5 where it is formally empty.", "caveats": ["The reference energies of O₂, F₂, Cl₂ and each metal with a U, and most values of U, were fitted to measured formation enthalpies, which may have included this crystal's."]}, "structure": {"origin_choice": 2, "cell": {"a": 3.414, "b": 3.774, "c": 7.973}, "sites": [["Ti", "2a", 0.25, 0.25, 0.1204], ["O", "2b", 0.25, 0.75, 0.0549], ["Cl", "2b", 0.25, 0.75, 0.6654]], "relaxed_in": "r²SCAN+U+rVV10 (U = 1.4 eV on Ti)", "starting_structure": "a measured one from the Crystallography Open Database", "before_relaxation": {"space_group": "Pmmn", "origin_choice": 2, "cell": {"a": 3.361, "b": 3.786, "c": 8.045}, "sites": [["Ti", "2a", 0.25, 0.25, 0.1193], ["O", "2b", 0.25, 0.75, 0.0554], ["Cl", "2b", 0.25, 0.75, 0.668]]}}, "values": {"volume_Å3_per_atom": 17.12, "density_g_per_cm3": 3.21, "formation_energy_eV_per_atom": -2.658, "band_gap_eV": 1.39, "least_direct_gap_eV": 1.46, "magnetic_order": "antiferromagnetic", "net_spin_moment_μB_per_formula_unit": 0.0, "largest_atomic_spin_moment_μB": 0.68}, "measured": ["Measured at an unlisted temperature: a = 3.361 Å, b = 3.786 Å and c = 8.045 Å (Zhurnal Neorganicheskoi Khimii 35, 1945, 1990; COD 1534961). The relaxed volume is 0.3% larger. In the measured cell, the relaxed fractional coordinates put every atom within 0.03 Å of its measured place."], "notes_on_the_results": {"notes": ["Relaxed TiOCl: space group Pmmn, 6 atoms in the primitive cell, 17.12 Å³ per atom, 3.21 g/cm³", "Neighbours: Ti has 4 O (2 at 1.96 and 2 at 2.21 Å, the nearest two 149° apart) and 2 Cl at 2.42 Å [TiO₄Cl₂ octahedron, uneven bonds, angles 80 to 101°]. O has 4 Ti (2 at 1.96 and 2 at 2.21 Å, the nearest two 149° apart). Cl has 2 Ti at 2.42 Å (90° apart). The shortest Ti–Ti distance is 3.19 Å.", "The strongest bonds, judged by their lengths, form layers, and the shortest contact between those is Cl–Cl at 3.66 Å.", "DFT ends in this structure both from the starting structure and from a learned potential's guess.", "Formation energy: −2.658 eV per atom, from Ti's fitted energy, O₂'s fitted energy and Cl₂'s fitted energy.", "Magnetism: antiferromagnetic, with no net moment. Spins are opposed in half of the Ti–Ti pairs at 3.19 Å and in all at 3.41 Å. The spins form alternating (102) layers, 2.6 Å apart. The pairs that O bridges at over 140° are Ti–O–Ti at 3.77 Å (149°), all parallel. The moments within atomic spheres, whose radii are about 0.4 of each atom's shortest bond and so grow with it, are Ti ±0.68 μB.", "This is the lowest state found from ten collinear starts. On the structure relaxed from parallel spins, rougher runs with fewer k-points give the states these energies in meV per Ti, by the share of Ti–Ti pairs that are opposed: this order (half at 3.18 Å, all at 3.46 Å, none at 3.77 Å and half at 6.53 Å), −6.3; half at 3.18 Å, all at 3.46 Å, half at 3.77 Å and half at 6.53 Å, −5.7; half at 3.18 Å, all at 3.46 Å, all at 3.77 Å and half at 6.53 Å, −5.3; 1/4 at 3.18 Å, half at 3.46 Å, half at 3.77 Å and 3/4 at 6.53 Å, −2.7; parallel, 0. With each relaxed and with the full k-points, this state lies 10.5 meV per Ti below parallel spins. The list leaves out further states, from 0.0 up.", "Occupations of the d shells' natural orbitals, out of 1 for each spin, with U = 1.4 eV on Ti: Ti, majority 0.98, 0.25, 0.19, 0.13, 0.11 and minority 0.22, 0.19, 0.12, 0.10, 0.06.", "These electrons may settle in several states, and this is the lowest that a search found in this cell. A run that starts from free atoms' orbitals, with high parallel spins, ends instead in a metal. That lies 29 meV per atom above the lowest state that a search of the orbitals finds, with both on a starting guess that a learned potential had relaxed and DFT hadn't.", "Band gap (r²SCAN+U+rVV10): 1.39 eV, indirect. The least direct gap is 1.46 eV. That is in the zone of the magnetic cell, which is twice as large as the crystal's primitive cell and folds its bands."]}, "run_times": {"this_calculation": ["r²SCAN+U+rVV10 single point (6 atoms, 80 k-points, spin-polarised): 21 s on 4 vCPUs (AMD EPYC).", "r²SCAN+U+rVV10 search for the lowest filling of the orbitals, 3 runs (spin-polarised, light settings): from 18 s (6 atoms, 24 k-points) to 2.4 min (6 atoms, 30 k-points) on 4 vCPUs (AMD EPYC), summing to 3.1 min.", "r²SCAN+U+rVV10 single point, 16 runs: from 7 s (6 atoms, 80 k-points, spin-polarised) to 38 s (24 atoms, 16 k-points, spin-polarised, light settings) on 4 vCPUs, summing to 4.9 min.", "r²SCAN+U+rVV10 single point (24 atoms, 20 k-points, spin-polarised, light settings): 30 s on 16 vCPUs (Intel Xeon).", "r²SCAN+U+rVV10 relaxation, 6 runs (spin-polarised): from 12 s (6 atoms, 168 k-points, 2 steps) to 26 s (12 atoms, 180 k-points, 2 steps) on 16 vCPUs (AMD EPYC), summing to 1.8 min.", "r²SCAN+U+rVV10 relaxation (6 atoms, 60 k-points, spin-polarised, 5 steps): 13 s on 4 vCPUs (AMD EPYC).", "r²SCAN+U+rVV10 single point with band energies, 3 runs (12 atoms, 180 k-points, spin-polarised): from 11 s (bands at 10 k-points) to 22 s (bands at 105 k-points) on 16 vCPUs (AMD EPYC), summing to 53 s.", "Together these used 86 vCPU-minutes."]}}